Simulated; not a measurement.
{"formula": "LaAu4Zn9", "space_group": "I4/mcm", "property": "optical response and colour of a metal", "method": {"name": "r²SCAN", "program": "dft", "known_error": "In our tests on 21 metals, its reflectance near 633 nm missed the measured one by 4 percentage points in the median, but by 19 to 28 in copper, TiN and AuAl₂, and in an earlier test by 38 in VN."}, "notes": ["The spectrum is that of independent particles, without local fields or spin–orbit coupling. The free electrons' damping isn't calculated, but taken as 0.1 eV. The transitions between bands are smeared by 0.1 eV, and their lifetimes, which would smooth peaks and dips, are left out.", "A reflectance is a flat surface's at normal incidence, and the colour is that of its mirror reflection in daylight. They and ε are means over polarisations. The film is free-standing and has that mean ε, and the sunlight is AM1.5G. The sphere is far smaller than the wavelength, and a value for a range is a mean over photon energy. The dip is the lowest clear local minimum from 390 to 750 nm, and its place is only rough.", "r²SCAN puts the filled d bands of Au too high, so any transitions from them begin too low, in a true metal by some tenths of an eV. r²SCAN misplaces the f levels of La, so the transitions from or to them are unreliable.", "The lowest plasmon is taken as the first energy at which ε₁ rises through zero with an ε₂ under 2, or under 5 if that zero is sharp. The strongest peak of energy loss can lie far higher. Over 8 eV ε₁ often grazes zero, so the plasmon can be many eV wide, and another zero could have counted. Its energy hasn't been tested against measurement."], "structure": {"cell": {"a": 8.65, "c": 12.531}, "sites": [["La", "4a", 0, 0, 0.25], ["Au", "16l", 0.1785, 0.6785, 0.1239], ["Zn", "4d", 0, 0.5, 0], ["Zn", "16k", 0.0633, 0.1973, 0], ["Zn", "16l", 0.1185, 0.6185, 0.3218]], "relaxed_in": "r²SCAN", "starting_structure": "a guess, made by putting other elements into another crystal's structure, and relaxing or resizing it with learned potentials"}, "values": {"unscreened_plasma_energy_of_free_electrons_eV": 4.03, "least_unscreened_plasma_energy_over_polarisations_eV": 3.97, "polarisation_of_plasmon_and_onset": "none, as they are those of the mean ε", "lowest_plasmon_eV": 11.03, "interband_onset_eV": null, "reflectance_percent": {"450 nm": 55, "550 nm": 63, "633 nm": 67, "650 nm": 67}, "permittivity_at_633_nm": {"ε1": -12, "ε2": 24}, "dip_in_reflectance": {"wavelength_nm": 420, "reflectance_percent": 55}, "interband_ε2": {"0.5 eV": 119, "0.75 eV": 62, "1 eV": 37, "1.25 eV": 34, "1.5 eV": 31, "2 eV": 23, "3 eV": 15, "5 eV": 5.0}, "plasmonic_quality_−ε1/ε2_at_633_nm": 0.48, "colour_CIELAB": {"L*": 84, "a*": 1, "b*": 7, "C*": 7}, "sunlight_absorbed_by_an_opaque_piece_percent": 34, "daylight_through_a_10_nm_film_percent": 22, "width_of_hyperbolic_range_eV": 0.0, "absorption_of_a_small_sphere_in_water_um2_per_um3": {"400 to 700 nm": 15, "700 to 1350 nm": 4.1}, "mean_interband_ε2_from_800_to_2500_nm": 50}, "ground_state": {"method": "r²SCAN", "program": "dft", "energy_above_hull_meV_per_atom": 0, "magnetic_order": "none"}, "notes_on_the_results": {"notes": ["The free electrons' plasma energy is 4.03 eV (4.1 across c and 4.0 along c). With the transitions between bands, the lowest plasmon lies at 11.03 eV, where the mean ε₁ rises through zero and ε₂, with the free electrons' part, is 1.7.", "The mean ε₂ of the transitions between bands is already over 1 at 0.3 eV, the lowest energy that is looked at, so no onset is given. A clear window, in which it stays under 1 just above the plasmon, is looked for only where the plasmon lies under 5 eV.", "At 633 nm, depending on the polarisation, it reflects 66% across c and 69% along c, a contrast of 3 points.", "The absorption of a small sphere of it in water has no strong, clear peak between 0.5 and 5 eV, but rises to 99 μm² per μm³ by 5 eV. The sphere's plasmon needs ε₁ near −3.5 and a small ε₂."]}, "run_times": {"this_property": ["r²SCAN single point with independent-particle optics (28 atoms, 5×5×5 k-mesh, 360 bands, k·p interpolation between the k-points): 92 s on 16 vCPUs (Intel Xeon)."]}}